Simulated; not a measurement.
{"formula": "HfTiRu2", "space_group": "Fm-3m", "property": "optical response and colour of a metal", "method": {"name": "r²SCAN", "program": "dft", "known_error": "In our tests on 21 metals, its reflectance near 633 nm missed the measured one by 4 percentage points in the median, but by 19 to 28 in copper, TiN and AuAl₂, and in an earlier test by 38 in VN."}, "notes": ["The spectrum is that of independent particles, without local fields or spin–orbit coupling. The free electrons' damping isn't calculated, but taken as 0.1 eV. The transitions between bands are smeared by 0.1 eV, and their lifetimes, which would smooth peaks and dips, are left out.", "A reflectance is a flat surface's at normal incidence, and the colour is that of its mirror reflection in daylight. They and ε are means over polarisations. The film is free-standing and has that mean ε, and the sunlight is AM1.5G. The sphere is far smaller than the wavelength, and a value for a range is a mean over photon energy.", "The lowest plasmon is taken as the first energy at which ε₁ rises through zero with an ε₂ under 2, or under 5 if that zero is sharp. The strongest peak of energy loss can lie far higher. Over 8 eV ε₁ often grazes zero, so the plasmon can be many eV wide, and another zero could have counted. Its energy hasn't been tested against measurement."], "values": {"unscreened_plasma_energy_of_free_electrons_eV": 3.3, "lowest_plasmon_eV": 10.45, "interband_onset_eV": null, "reflectance_percent": {"450 nm": 54, "550 nm": 56, "633 nm": 56, "650 nm": 56}, "permittivity_at_633_nm": {"ε1": 15, "ε2": 31}, "interband_ε2": {"0.5 eV": 36, "0.75 eV": 24, "1 eV": 23, "1.25 eV": 21, "1.5 eV": 22, "2 eV": 30, "3 eV": 28, "5 eV": 16}, "colour_CIELAB": {"L*": 79, "a*": 0, "b*": 1, "C*": 1}, "sunlight_absorbed_by_an_opaque_piece_percent": 45, "daylight_through_a_10_nm_film_percent": 15, "absorption_of_a_small_sphere_in_water_um2_per_um3": {"400 to 700 nm": 8.0, "700 to 1350 nm": 3.8}, "mean_interband_ε2_from_800_to_2500_nm": 24}, "structure": {"cell": {"a": 6.305}, "sites": [["Hf", "4a", 0, 0, 0], ["Ti", "4b", 0.5, 0.5, 0.5], ["Ru", "8c", 0.25, 0.25, 0.25]], "relaxed_in": "r²SCAN", "starting_structure": "a calculated one from the Alexandria database"}, "ground_state": {"method": "r²SCAN", "program": "dft", "energy_above_hull_meV_per_atom": 35, "magnetic_order": "none"}, "notes_on_the_results": {"notes": ["The mean ε₁ first rises through zero at 0.81 eV, but with an ε₂ of 24 that is too damped to count as a plasmon. The lowest zero that is sharp, or has little loss, is the plasmon at 10.45 eV.", "Up to 8 eV, the mean ε₂ of the transitions between bands has local peaks of 30 at 2.0 eV and 19 at 5.2 eV. It is already over 1 at 0.3 eV, the lowest energy that is looked at, so no onset is given. A clear window, in which it stays under 1 just above the plasmon, is looked for only where the plasmon lies under 5 eV.", "Between 0.5 and 5 eV, a small sphere of it in water absorbs with its most prominent peak at 4.68 eV, where its cross-section for each volume is 45 μm² per μm³ and ε is −2.6 + 11i. The sphere's plasmon needs ε₁ near −3.5 and a small ε₂."]}, "run_times": {"this_property": ["r²SCAN single point with independent-particle optics (4 atoms, 1,024 k-points, 76 bands, k·p interpolation between the k-points): 31 s on 4 vCPUs (AMD EPYC)."]}}